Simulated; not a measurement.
{"formula": "GeOF2", "space_group": "P2_1", "property": "electric field gradients and quadrupole couplings", "method": {"name": "r²SCAN+rVV10", "program": "dft", "known_error": "In our tests on 74 crystals, 83 quadrupole couplings of various elements lay typically 10% from the measured ones, and within 25% four times in five, though small ones can be far off."}, "notes": ["The gradients are for atoms at rest. Vzz is the tensor's principal value of largest size. A coupling is the size of eQVzz/h, for the isotope's tabulated quadrupole moment Q (Stone, IAEA, INDC(NDS)-0833, 2021). A site's number counts its element's sites in the structure's order.", "The remaining notes are on the crystal's structure and ground state.", "The gap of a halide in r²SCAN+rVV10 is typically 25 to 35% too narrow, by our tests."], "caution": "The crystal's structure or ground state is in some doubt; see the notes after the results.", "structure": {"cell": {"a": 4.699, "b": 8.28, "c": 5.502, "beta": 90.13}, "sites": [["Ge", "2a", 0.0071, 0, 0.3338], ["Ge", "2a", 0.3201, 0.7418, 0.0145], ["O", "2a", 0.1832, 0.8198, 0.2812], ["O", "2a", 0.196, 0.5566, 0.917], ["F", "2a", 0.218, 0.4805, 0.4276], ["F", "2a", 0.2521, 0.1437, 0.4083], ["F", "2a", 0.3261, 0.215, 0.9276], ["F", "2a", 0.2848, 0.8818, 0.7886]], "relaxed_in": "r²SCAN+rVV10", "starting_structure": "a calculated one from the Open Quantum Materials Database"}, "values": {"sites": {"Ge1": {"Vzz_1e21_V_per_m2": -3.39, "asymmetry": 0.49, "isotope": "73Ge", "quadrupole_coupling_size_MHz": 16.1, "highest_NQR_line_MHz": 2.62}, "Ge2": {"Vzz_1e21_V_per_m2": -7.11, "asymmetry": 0.29, "isotope": "73Ge", "quadrupole_coupling_size_MHz": 33.7, "highest_NQR_line_MHz": 5.58}, "O1": {"Vzz_1e21_V_per_m2": 13.4, "asymmetry": 0.6, "Vzz_axis": "at 25° to its shortest bond (to Ge)", "isotope": "17O", "quadrupole_coupling_size_MHz": 8.28, "highest_NQR_line_MHz": 2.34}, "O2": {"Vzz_1e21_V_per_m2": 13.4, "asymmetry": 0.54, "Vzz_axis": "at 23° to its shortest bond (to Ge)", "isotope": "17O", "quadrupole_coupling_size_MHz": 8.27, "highest_NQR_line_MHz": 2.36}, "F1": {"Vzz_1e21_V_per_m2": 17.3, "asymmetry": 0.06}, "F2": {"Vzz_1e21_V_per_m2": 16.8, "asymmetry": 0.04}, "F3": {"Vzz_1e21_V_per_m2": 16.6, "asymmetry": 0.03}, "F4": {"Vzz_1e21_V_per_m2": 16.5, "asymmetry": 0.05}}}, "ground_state": {"method": "r²SCAN+rVV10", "program": "dft", "energy_above_hull_meV_per_atom": 57, "magnetic_order": "none"}, "notes_on_the_results": {"notes": ["By Löwdin's projections, O1's p orbital along the axis of Vzz holds 1.48 electrons, and the two across it 1.79 each on average; O2's p orbital along the axis of Vzz holds 1.48 electrons, and the two across it 1.79 each on average. These counts move charge from anions to cations, so they compare only between sites with like neighbours, and to about 0.03 electron. In our tests such counts followed large changes of a gradient, but not always those of about 10%.", "The remaining notes are on the crystal's structure and ground state.", "The crystal's relaxation moved far from the starting structure.", "Another structure of this formula, one from our own calculations in space group P2_1/c, whose strongest bonds, judged by their lengths, form layers, lies 47 meV per atom below the crystal."]}, "run_times": {"this_property": ["r²SCAN+rVV10 single point with electric field gradients (16 atoms, 180 k-points): 12 s on 16 vCPUs (AMD EPYC).", "r²SCAN+rVV10 single point (16 atoms, 180 k-points): 16 s on 16 vCPUs (AMD EPYC).", "Together these used 7.5 vCPU-minutes."]}}